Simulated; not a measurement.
{"formula": "ZrTaPd4", "space_group": "Cmmm", "property": "Bader charges", "method": {"name": "r²SCAN, with Bader's analysis of the density", "program": "our DFT code", "known_error": "In our tests on over 100 crystals, our DFT code's and VASP's mean charges of an element differed by 0.01 e in the median, and by about 0.3 e at most, in perchlorates, where our DFT code's match a calculation with all the electrons."}, "notes": ["A Bader charge is not an oxidation state: in a salt it's usually smaller, and in an alloy it also counts how the atoms share the space.", "Our own script averages the atoms' charges, and gives any maximum of the density on a bond between two like atoms of a non-metal or metalloid to those atoms.", "Electrons between the atoms, as in an electride, count as an atom's unless the density has a maximum there.", "The values leave out spin–orbit coupling."], "structure": {"cell": {"a": 4.806, "b": 8.547, "c": 4.8}, "sites": [["Zr", "2a", 0, 0, 0], ["Ta", "2c", 0.5, 0, 0.5], ["Pd", "4i", 0, 0.3399, 0], ["Pd", "4j", 0, 0.1644, 0.5]], "relaxed_in": "r²SCAN", "starting_structure": "a calculated one from the Alexandria database"}, "values": {"mean_charges_e": {"Zr": 1.79, "Ta": 1.49, "Pd": -0.82}, "mean_basin_volumes_Å3": {"Zr": 12.4, "Ta": 13.9, "Pd": 18.1}}, "ground_state": {"method": "r²SCAN", "program": "our DFT code", "energy_above_hull_meV_per_atom": 63, "magnetic_order": "none"}, "notes_on_the_results": {"notes": ["The remaining notes are on the crystal's structure and ground state.", "The crystal's relaxation began in space group C2/m with 6 atoms in the primitive cell, and ended within 0.03 Å of the higher symmetry of space group Cmmm."]}, "run_times": {"this_property": ["Our DFT code, r²SCAN single point with Bader charges (6 atoms, 900 k-points): 31 s on 4 vCPUs (AMD EPYC)."]}}